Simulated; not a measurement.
{"material": "amorphous TiZrO₄ on Si", "family": "amorphous insulators on silicon, germanium and other cubic channels", "design": {"channel": "Si", "host": "Ti", "guest": "Zr", "share": 0.5, "nitrogen": 0}, "what": "one cell of amorphous TiZrO₄", "formula": "Ti17Zr17O68", "method": "Quenched from the melt with the learned potential PET-MAD, which also gave the vibrations, and relaxed with its cell in r²SCAN (our DFT code). The gap with vibrations is from one snapshot, so its difference from the gap at rest is noisy. A gap is at Γ. It passes over one filled level for every 20 anions, and up to as many empty ones that are spread over fewer than ten atoms. The optical permittivity is from r²SCAN in VASP.", "check_against_measurements": {"summary": "This method failed its check, against internal photoemission from one group on 12 channels and photoemission from seven groups on silicon. Between channels, a change in the insulator's conduction edge over the channel's valence edge was 0.68 eV off (root mean square), where 0.5 was allowed and predicting no change gives 0.70. A change of insulator was 0.69 eV off for electrons, against 0.64, and 0.87 for holes, against 0.92. Without silica, both were about twice as far off as predicting no change. Against internal photoemission, the conduction edges of insulators other than silica lay 0.5 eV too low on silicon, on average, and 0.5 eV too high on germanium. Barriers for holes were 0.7 eV too high on average, and Al₂O₃'s and HfO₂'s on silicon 0.9 to 2.3 eV too high. Nine of the alloy channels weren't compared, SiGe among them. The channel's gap, which the barrier for electrons subtracts, is unchecked, as are the density, the permittivity and the bonds.", "properties": {}}, "caveats": ["By our own rule, a cell is partly crystallised if its cations' strongest Bragg peak is over half a perfect crystal's. Glassy ones have 0.15 to 0.4 of it, and some lie between.", "The hybrid's gaps of these glasses can miss those of real films by about 2 eV either way. Silica's is 9.9 eV against a measured 8.9 (Afanas'ev and Stesmans, 2000)."], "quench_ps": 14.1, "partly_crystallised": false, "density_g_cm3": 4.074, "optical_permittivity_zz": 4.355, "gap_ev": {"r2scan": 3.688, "hse06": 4.893, "dielectric_dependent_pbe0": 5.466, "dielectric_dependent_pbe0_with_vibrations": 5.246}, "cations": {"Ti": {"anions_around": 5.294, "median_bond_angstrom": 1.895}, "Zr": {"anions_around": 6.294, "median_bond_angstrom": 2.136}}, "largest_force_left_ev_angstrom": 0.045, "structure_from_learned_potential": {"lattice_angstrom": [[11.149, 0.0, 0.0], [0.0, 11.149, 0.0], [0.0, 0.0, 11.149]], "sites_fractional": [["O", 0.919, 0.4589, 0.7965], ["Ti", 0.654, 0.0943, 0.2255], ["Ti", 0.9192, 0.7548, 0.3604], ["Ti", 0.6788, 0.4959, 0.4014], ["O", 0.0081, 0.8896, 0.6959], ["O", 0.066, 0.3964, 0.3634], ["O", 0.3018, 0.0453, 0.0144], ["Ti", 0.0406, 0.8876, 0.8597], ["Ti", 0.2899, 0.9697, 0.8654], ["Zr", 0.6918, 0.7126, 0.6077], ["O", 0.8384, 0.2354, 0.9305], ["O", 0.9404, 0.9098, 0.3986], ["Ti", 0.8519, 0.6941, 0.9008], ["Zr", 0.2356, 0.2351, 0.13], ["O", 0.2749, 0.867, 0.7129], ["O", 0.0052, 0.6969, 0.8234], ["O", 0.1837, 0.8419, 0.9339], ["O", 0.0742, 0.7429, 0.2879], ["Zr", 0.3203, 0.7615, 0.3991], ["O", 0.6231, 0.2098, 0.107], ["Zr", 0.6422, 0.7598, 0.2652], ["Ti", 0.8213, 0.5179, 0.159], ["O", 0.5412, 0.6724, 0.7154], ["O", 0.1572, 0.4801, 0.8889], ["O", 0.0815, 0.4576, 0.6282], ["O", 0.2734, 0.3398, 0.527], ["O", 0.6057, 0.0471, 0.8719], ["O", 0.1736, 0.6519, 0.6849], ["O", 0.0155, 0.2255, 0.7536], ["Ti", 0.4232, 0.6821, 0.0506], ["O", 0.6815, 0.5602, 0.24], ["O", 0.1703, 0.866, 0.4953], ["Zr", 0.5679, 0.0039, 0.4776], ["O", 0.9271, 0.5841, 0.2638], ["O", 0.6486, 0.0947, 0.6117], ["O", 0.9733, 0.7934, 0.0088], ["O", 0.6628, 0.4911, 0.8405], ["Ti", 0.1615, 0.2673, 0.4135], ["O", 0.1366, 0.0337, 0.8337], ["O", 0.8697, 0.3669, 0.1669], ["O", 0.3288, 0.8005, 0.1133], ["O", 0.5092, 0.3203, 0.6218], ["Zr", 0.9485, 0.3289, 0.6327], ["O", 0.7415, 0.0188, 0.0729], ["O", 0.982, 0.2331, 0.4879], ["O", 0.1817, 0.1008, 0.4757], ["Ti", 0.0049, 0.153, 0.8994], ["O", 0.4276, 0.1237, 0.5446], ["O", 0.7998, 0.136, 0.283], ["Ti", 0.263, 0.4808, 0.0234], ["O", 0.7731, 0.3266, 0.6816], ["O", 0.2362, 0.9077, 0.2676], ["Zr", 0.4401, 0.2793, 0.4375], ["O", 0.2919, 0.2963, 0.3156], ["O", 0.3535, 0.6848, 0.5553], ["O", 0.7456, 0.6941, 0.4164], ["O", 0.478, 0.733, 0.3255], ["O", 0.2317, 0.5883, 0.3908], ["O", 0.935, 0.0002, 0.9284], ["Ti", 0.3627, 0.9784, 0.1514], ["O", 0.4001, 0.9155, 0.4749], ["O", 0.0811, 0.1722, 0.2788], ["O", 0.537, 0.4188, 0.39], ["O", 0.6236, 0.8637, 0.571], ["O", 0.7961, 0.3893, 0.4095], ["Zr", 0.2485, 0.5188, 0.5656], ["Zr", 0.5972, 0.8967, 0.974], ["Zr", 0.549, 0.4778, 0.704], ["Zr", 0.9082, 0.2722, 0.3171], ["O", 0.8299, 0.5699, 0.0051], ["O", 0.5248, 0.9748, 0.1255], ["Ti", 0.0633, 0.5432, 0.7829], ["Zr", 0.536, 0.162, 0.7203], ["O", 0.3296, 0.3331, 0.0136], ["Ti", 0.081, 0.7786, 0.6083], ["O", 0.6443, 0.9384, 0.3212], ["Ti", 0.7749, 0.3749, 0.8336], ["O", 0.6527, 0.535, 0.5654], ["O", 0.3539, 0.6172, 0.9135], ["Ti", 0.876, 0.9104, 0.0872], ["O", 0.37, 0.511, 0.7016], ["O", 0.3716, 0.0707, 0.7561], ["Zr", 0.3686, 0.7076, 0.7504], ["O", 0.1658, 0.4088, 0.1461], ["O", 0.8213, 0.8058, 0.2082], ["O", 0.9738, 0.7011, 0.5156], ["O", 0.5786, 0.7379, 0.0865], ["O", 0.7889, 0.7062, 0.7521], ["O", 0.4402, 0.844, 0.8909], ["Zr", 0.091, 0.9913, 0.3437], ["O", 0.0931, 0.2009, 0.0185], ["O", 0.6187, 0.2687, 0.8529], ["O", 0.7625, 0.8231, 0.9566], ["Zr", 0.1392, 0.8004, 0.1162], ["Zr", 0.1081, 0.5452, 0.2612], ["Ti", 0.6888, 0.1635, 0.9682], ["O", 0.1519, 0.6242, 0.0994], ["O", 0.5594, 0.1572, 0.3524], ["O", 0.0196, 0.9523, 0.165], ["O", 0.3396, 0.1121, 0.2264], ["O", 0.3811, 0.5524, 0.1285], ["Zr", 0.2906, 0.005, 0.5863]]}, "structure_after_r2scan": {"lattice_angstrom": [[10.906, 0.123, -0.327], [0.123, 11.662, 0.235], [-0.327, 0.235, 11.08]], "sites_fractional": [["O", 0.9138, 0.4284, 0.802], ["Ti", 0.6596, 0.0942, 0.2431], ["Ti", 0.9221, 0.7584, 0.368], ["Ti", 0.6754, 0.4794, 0.3966], ["O", 0.0155, 0.8479, 0.7057], ["O", 0.0698, 0.3996, 0.3502], ["O", 0.3823, 0.9896, 0.9889], ["Ti", 0.0435, 0.9164, 0.8486], ["Ti", 0.3004, 0.9475, 0.8502], ["Zr", 0.6856, 0.7198, 0.6032], ["O", 0.8302, 0.2403, 0.9516], ["O", 0.9521, 0.9071, 0.3835], ["Ti", 0.8505, 0.7055, 0.9048], ["Zr", 0.2218, 0.2499, 0.133], ["O", 0.2741, 0.8521, 0.7061], ["O", 0.9951, 0.6367, 0.8739], ["O", 0.1852, 0.851, 0.9321], ["O", 0.1351, 0.7376, 0.2888], ["Zr", 0.3062, 0.7705, 0.3882], ["O", 0.6007, 0.1902, 0.1092], ["Zr", 0.6353, 0.7891, 0.2713], ["Ti", 0.8146, 0.5577, 0.1723], ["O", 0.5346, 0.6602, 0.6896], ["O", 0.1696, 0.4538, 0.8862], ["O", 0.0576, 0.4577, 0.6245], ["O", 0.2644, 0.343, 0.5271], ["O", 0.6013, 0.0483, 0.8832], ["O", 0.1663, 0.6349, 0.7091], ["O", 0.9685, 0.2151, 0.7409], ["Ti", 0.4213, 0.6799, 0.0544], ["O", 0.6853, 0.5889, 0.2686], ["O", 0.1723, 0.883, 0.4859], ["Zr", 0.5746, 0.0052, 0.4918], ["O", 0.9443, 0.6113, 0.267], ["O", 0.6541, 0.1001, 0.6233], ["O", 0.9707, 0.8105, 0.9862], ["O", 0.6464, 0.482, 0.8381], ["Ti", 0.1573, 0.2677, 0.4267], ["O", 0.1505, 0.0279, 0.806], ["O", 0.8394, 0.407, 0.1869], ["O", 0.3308, 0.7958, 0.1229], ["O", 0.4996, 0.3162, 0.6174], ["Zr", 0.9187, 0.3418, 0.6207], ["O", 0.751, 0.0268, 0.0885], ["O", 0.9929, 0.2466, 0.4908], ["O", 0.1801, 0.1023, 0.4683], ["Ti", 0.9755, 0.1705, 0.8983], ["O", 0.4274, 0.1218, 0.5427], ["O", 0.7981, 0.1601, 0.2925], ["Ti", 0.2746, 0.4791, 0.0233], ["O", 0.7365, 0.3551, 0.6744], ["O", 0.2483, 0.9278, 0.2675], ["Zr", 0.4396, 0.2721, 0.4377], ["O", 0.2905, 0.2707, 0.3203], ["O", 0.2925, 0.6982, 0.5559], ["O", 0.7682, 0.7394, 0.4291], ["O", 0.4847, 0.745, 0.3486], ["O", 0.2591, 0.5633, 0.389], ["O", 0.9313, 0.0191, 0.9147], ["Ti", 0.373, 0.97, 0.1546], ["O", 0.4066, 0.9161, 0.4748], ["O", 0.0649, 0.1814, 0.2709], ["O", 0.546, 0.3951, 0.3728], ["O", 0.6281, 0.8734, 0.6016], ["O", 0.8122, 0.3895, 0.4404], ["Zr", 0.2254, 0.5179, 0.5642], ["Zr", 0.576, 0.8959, 0.9769], ["Zr", 0.5562, 0.4714, 0.6781], ["Zr", 0.9104, 0.2905, 0.3167], ["O", 0.7987, 0.6001, 0.0143], ["O", 0.5425, 0.9416, 0.1628], ["Ti", 0.0555, 0.5233, 0.7929], ["Zr", 0.532, 0.1584, 0.7211], ["O", 0.339, 0.3379, 0.032], ["Ti", 0.119, 0.7727, 0.609], ["O", 0.6687, 0.9514, 0.3492], ["Ti", 0.7603, 0.3697, 0.8362], ["O", 0.6481, 0.5486, 0.5372], ["O", 0.3541, 0.6075, 0.9158], ["Ti", 0.8667, 0.9093, 0.0794], ["O", 0.3713, 0.5093, 0.6827], ["O", 0.3827, 0.0472, 0.7447], ["Zr", 0.3674, 0.6896, 0.7488], ["O", 0.1677, 0.4198, 0.1419], ["O", 0.8192, 0.8059, 0.2006], ["O", 0.02, 0.6966, 0.5025], ["O", 0.5752, 0.7389, 0.094], ["O", 0.7912, 0.6996, 0.7482], ["O", 0.4473, 0.8122, 0.8774], ["Zr", 0.0913, 0.0015, 0.3297], ["O", 0.1015, 0.2001, 0.0021], ["O", 0.6151, 0.2611, 0.8523], ["O", 0.7483, 0.8398, 0.953], ["Zr", 0.1381, 0.7942, 0.1079], ["Zr", 0.1269, 0.5493, 0.2575], ["Ti", 0.6785, 0.1581, 0.9793], ["O", 0.1486, 0.6285, 0.0885], ["O", 0.5547, 0.1501, 0.3559], ["O", 0.0213, 0.942, 0.1571], ["O", 0.3377, 0.114, 0.1704], ["O", 0.388, 0.5559, 0.1384], ["Zr", 0.2938, 0.9987, 0.5771]]}, "run_times": ["r²SCAN and HSE06 on the channel's crystal in our DFT code (8 atoms): 26 s on 16 vCPUs (Intel Xeon).", "melt, quench and vibrations of the glass with PET-MAD, 6 runs (102 atoms): 2,194 to 2,391 s each on 4 vCPUs (AMD EPYC).", "r²SCAN relaxation of the glass in our DFT code, 6 runs (102 atoms): 197 to 499 s each on 16 vCPUs (AMD EPYC, Intel Xeon).", "levels of the glass in our DFT code, once with HSE06 and twice with dielectric-dependent PBE0, 6 runs (102 atoms): 235 to 351 s each on 16 vCPUs (AMD EPYC, Intel Xeon).", "melt and quench of the insulator on the channel with PET-MAD, 10 runs (218 atoms): 536 to 1,252 s each on 16 vCPUs (AMD EPYC, Intel Xeon).", "r²SCAN relaxation of the stack in our DFT code, 10 runs (218 atoms): 169 to 551 s each on 16 vCPUs (AMD EPYC, Intel Xeon)."]}